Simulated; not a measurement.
{"formula": "CuZn", "space_group": "Pm-3m", "property": "the elastic constants, and the bulk, shear and Young's moduli", "method": {"name": "small strains, starting from the crystal as relaxed in BLYP", "program": "our DFT code", "run_in": "BLYP", "as_run": ["Our DFT code strained the relaxed crystal, in BLYP."], "in_general": "The cell is strained slightly along each independent direction, its atoms are relaxed, and the elastic constants are read from the stresses, in the ground state's own method and magnetic order. The moduli are Hill's means for a dense polycrystal at 0 K. They say how a perfect crystal gives at first, and nothing of when it yields or breaks. Our DFT code, VASP or ABINIT gives the forces and stresses, and our own scripts fit the constants to them. Outside our DFT code they also relax the atoms, and they correct VASP's stress for its cutoff."}, "notes": ["Our DFT code strained the relaxed crystal, in BLYP."], "caution": "Some of these results are doubtful; see the notes after them.", "structure": {"cell": {"a": 3.029}, "sites": [["Cu", "1a", 0, 0, 0], ["Zn", "1b", 0.5, 0.5, 0.5]], "relaxed_in": "BLYP", "starting_structure": "a measured one from the Crystallography Open Database"}, "values": {"bulk_modulus_in_GPa": 92, "shear_modulus_in_GPa": 20, "Young's_modulus_in_GPa": 56}, "notes_on_the_results": {"notes": ["Elastic constants in GPa (atoms relaxed under strains of about 2%): C₁₁ = 93.6, C₁₂ = 90.7, C₄₄ = 59.3.", "A polycrystal, by Hill's mean: bulk modulus 91.6 GPa, shear modulus 19.8 GPa, Young's modulus 55.5 GPa, Poisson's ratio 0.40. The crystal is so anisotropic that the mean is only a rough guide, since Reuss's and Voigt's bounds put the shear modulus between 3.5 and 36.2 GPa."]}, "run_times": {"this_calculation": ["Our DFT code, BLYP relaxation in a fixed cell for the elastic constants, 2 runs (2 atoms, 27×27×27 k-mesh, 1 step): 5 to 8 s each on 16 vCPUs."]}}